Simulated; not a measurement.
{"formula": "SrNi2SnSb", "space_group": "P4/nmm", "property": "electric field gradients and quadrupole couplings", "method": {"name": "r²SCAN", "program": "our DFT code", "known_error": "In our tests on 74 crystals, 83 quadrupole couplings of various elements lay typically 10% from the measured ones, and within 25% four times in five, though small ones can be far off."}, "notes": ["The gradients are for atoms at rest. Vzz is the tensor's principal value of largest size. A coupling is the size of eQVzz/h, for the isotope's tabulated quadrupole moment Q (Stone, IAEA, INDC(NDS)-0833, 2021). A site's number counts its element's sites in the structure's order.", "Spin–orbit coupling is left out, which can move the gradients at and beside Sn and Sb. In our tests it moved some heavy elements' by next to nothing, and Bi's in Bi₂Se₃ by over half."], "caution": "Some of these results are doubtful; see the notes after them.", "values": {"sites": {"Sr": {"Vzz_1e21_V_per_m2": 1.52, "asymmetry": 0.0, "isotope": "87Sr", "quadrupole_coupling_size_MHz": 11.2, "highest_NQR_line_MHz": 1.87}, "Ni1": {"Vzz_1e21_V_per_m2": 0.31, "asymmetry": 0.0, "isotope": "61Ni", "quadrupole_coupling_size_MHz": 1.23, "highest_NQR_line_MHz": 0.614}, "Ni2": {"Vzz_1e21_V_per_m2": -1.8, "asymmetry": 0.0, "isotope": "61Ni", "quadrupole_coupling_size_MHz": 7.05, "highest_NQR_line_MHz": 3.53}, "Sn": {"Vzz_1e21_V_per_m2": -13.1, "asymmetry": 0.0}, "Sb": {"Vzz_1e21_V_per_m2": 3.01, "asymmetry": 0.0, "Vzz_axis": "along c (towards a neighbouring Ni)", "isotope": "121Sb", "quadrupole_coupling_size_MHz": 39.5, "highest_NQR_line_MHz": 11.8}}}, "structure": {"origin_choice": 2, "cell": {"a": 4.44, "c": 10.387}, "sites": [["Sr", "2c", 0.25, 0.25, 0.2412], ["Ni", "2a", 0.75, 0.25, 0], ["Ni", "2c", 0.25, 0.25, 0.6297], ["Sn", "2b", 0.75, 0.25, 0.5], ["Sb", "2c", 0.25, 0.25, 0.8761]], "relaxed_in": "r²SCAN", "starting_structure": "a calculated one from the Open Quantum Materials Database"}, "ground_state": {"method": "r²SCAN", "program": "our DFT code", "energy_above_hull_meV_per_atom": 46, "magnetic_order": "none"}, "notes_on_the_results": {"notes": ["By Löwdin's projections, Sb's p orbital along the axis of Vzz holds 1.22 electrons, and the two across it 1.26 each on average. These counts move charge from anions to cations, so they compare only between sites with like neighbours, and to about 0.03 electron. In our tests an imbalance of under 0.2 electron followed the gradient poorly.", "The gradient at Ni1 and Ni2 is less sure than the known error says. In our repeats of gradients over 0.3 × 10²¹ V/m² that passed our other checks, our DFT code's and VASP's sizes differed by over a quarter at 17 of 48 sites of Ni and 12 of 44 of Ir, against 4% of all others.", "At Sr, Ni1, Ni2 and Sn, a coarser mesh of k-points may change the gradient by up to a quarter, or by 0.04 × 10²¹ V/m² where it is small."]}, "run_times": {"this_property": ["Our DFT code, r²SCAN single point with electric field gradients, 2 runs (10 atoms): 14 s (968 k-points) and 21 s (1,960 k-points) on 16 vCPUs (AMD EPYC).", "Our DFT code, r²SCAN single point (10 atoms, 432 k-points): 41 s on 4 vCPUs (AMD EPYC).", "Together these used 12 vCPU-minutes."]}}